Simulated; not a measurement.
{"formula": "CsAuI3", "space_group": "I4/mmm", "property": "a U for most anions' p and metals' d shells, and the gap", "method": {"name": "ACBN0, starting from the crystal as relaxed in r²SCAN+rVV10", "program": "Octopus 16.4; Quantum ESPRESSO 7.5", "run_in": "PBEsol+U by ACBN0", "as_run": ["Octopus calculated a U, less its J, for each shell below, from its own orbitals and occupations by ACBN0, self-consistently in PBEsol, without spin or spin–orbit coupling and with no atom moved."], "by_quantity": ["band gap: PBEsol with ACBN0's U's"], "in_general": "ACBN0 gives most anions' p shells and most metals' filled or filling d shells a U, from their Hartree–Fock energy, self-consistently in PBEsol without spin–orbit coupling. Its orbitals aren't orthogonalised, which can change gaps by 1 eV. A magnet starts from its ground state's order, and its orbitals' states aren't searched. On 67 crystals, four magnetic, our tests missed measured gaps by 0.5 eV on average, and by up to 2.4. Octopus calculates the U's and the bands, and Quantum ESPRESSO checks the gap with the same U's. Our own scripts read the gaps from them."}, "notes": ["Octopus calculated a U, less its J, for each shell below, from its own orbitals and occupations by ACBN0, self-consistently in PBEsol, without spin or spin–orbit coupling and with no atom moved.", "The band edges were sought on the k-mesh, and at the ground state's own edges and nearest valleys."], "values": {"band_gap_by_ACBN0_in_eV": 0.43, "mean_U_of_the_most_electronegative_anion's_p_shell_by_ACBN0_in_eV": 3.1}, "structure": {"cell": {"a": 8.216, "c": 11.992}, "sites": [["Cs", "4d", 0, 0.5, 0.25], ["Au", "2a", 0, 0, 0], ["Au", "2b", 0, 0, 0.5], ["I", "4e", 0, 0, 0.2183], ["I", "8h", 0.2689, 0.2689, 0]], "relaxed_in": "r²SCAN+rVV10", "starting_structure": "a measured one from the Crystallography Open Database"}, "notes_on_the_results": {"notes": ["Hubbard U: Au1 5d 5.39, Au2 5d 5.26, I1 5p 3.13 and I2 5p 3.05 eV. No other shell gets one. A state counts towards a U by its share on that shell, so the U is smaller, often by half, where the shell's band mixes with another.", "Band gap: those U's give 0.43 eV (Quantum ESPRESSO, which checks it, gives 0.42 eV). It is indirect, and the least direct one is 0.47 eV. In plain PBEsol, on the same structure, the gap is 0.42 eV."]}, "run_times": {"this_calculation": ["Octopus, PBEsol ACBN0 self-consistent DFT+U ground state with a second run without U (10 atoms, 2×2×2 k-mesh, 50×48×50 real-space grid): 18 min on 16 vCPUs (Intel Xeon)."]}}